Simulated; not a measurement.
{"material": "ZrPd₃ on 6H-SiC(0001)", "family": "contacts to silicon carbide", "design": {"semiconductor": "6H-SiC", "face": "(0001)", "contact": "ZrPd3"}, "name": "ZrPd₃ on 6H-SiC(0001)", "semiconductor": "6H-SiC", "semiconductor_face": "(0001)", "contact": "ZrPd3", "contact_structure": "relaxed from COD 1523504", "contact_space_group": "P6_3/mmc", "spin": "none, so any magnetic order is left out", "terminating_element": null, "segregated_element": null, "method": "Periodic cells of alternating semiconductor and contact, each with two interfaces and its own orientation of the contact, which takes the strain. The learned potential PET-MAD chose each cell's endings and arrangement. Our DFT code then relaxed all but the semiconductor's middle in r²SCAN (PAW, 480 eV). A barrier joins r²SCAN's Fermi level to the bulk's HSE06 band edges through the electrostatic potential in that middle, with spin–orbit coupling in the valence edge. It is the named face's, and the interface energy is the mean of that face's and the opposite one's. The interface energy is against the bulk semiconductor and the strained contact, whose strain energy is the learned potential's, at the chemical potentials given, which are in the middle of any range that is left free, and against the pure element for any added atoms. That with no reservoir has each cell at the potentials that favour it least, of those that the two crystals allow. A relaxation has settled once its forces are under 0.12 eV/Å and the next step promises under 0.03 eV, or once they are under 0.35 eV/Å and two steps have gained under 0.03 eV.", "check_against_measurements": {"summary": "This method failed its comparison with measurements on such contacts. Against 8 published barriers of cleanly laid or reacted contacts on bare 6H-SiC, it was 0.39 eV off (root mean square), and 0.18 eV too high on average. Seven more, on oxygen-covered 3C-SiC, were 0.71 eV too low. Over all 15, the difference between two contacts was 0.51 eV off, which is worse than the 0.41 eV of predicting none, and had the right sign in only 12 of 23 pairs that differ by 0.2 eV or more. Most compounds, and interface energies, are unchecked. The calculated gaps are 0.11 to 0.14 eV under the measured ones in Hara's thesis (Kyoto University). So these values are this method's, and aren't known to be a real contact's.", "properties": {}}, "notes": ["on this polar face the barrier is rough, as the potential's slope in the semiconductor's middle is followed in a straight line to the face", "every interface is clean and at 0 K; the search lets the outer 3 to 4 Å of each crystal mix, which for a reactive metal can take up most or all of the contact, as that may be only 11 Å thick", "the search is short and can miss the lowest arrangement, and the barriers have no image lowering or band bending", "the k-mesh is shifted to leave out the zone's centre, so states at a band's very edge aren't sampled; a negative barrier means that the Fermi level lies in the band, and its size is rough", "VASP supplied the band edges' small steps from the k-mesh to the true extrema, and the spin–orbit shift", "the search could add or remove outer atoms, so the element that meets the contact needn't be the one that usually ends this face"], "caution": "Some of these results are doubtful; see the notes after them.", "electron_barrier_eV": 1.12, "hole_barrier_eV": 1.79, "hse06_band_gap_eV": 2.91, "interface_energy_J_per_m2": 1.52, "interface_energy_with_no_reservoir_J_per_m2": 2.43, "values_are": "means over the cells", "cells_without_a_result": 0, "barrier_standard_error_eV": 0.23, "barrier_standard_error_is": "from these cells' scatter", "chemical_potentials_against_the_elements_eV": {"Si": -0.36, "C": -0.36, "Zr": -1.72, "Pd": -0.57}, "cells": [{"contact_face": "(10-10)", "contact_strains_percent": [-0.5, -5.6], "area_angstrom2": 49.2, "formula": "C54Pd41Si62Zr12", "electron_barrier_eV": 1.35, "hole_barrier_eV": 1.56, "interface_energy_J_per_m2": 1.75, "rough_electron_barrier_at_the_opposite_face_eV": 1.05, "k_mesh": [6, 4, 1], "largest_force_eV_per_angstrom": 0.051, "relaxation_settled": true, "thickest_mixed_layer_angstrom": 2.2, "contact_atoms": 53, "contact_atoms_over_3.6_angstrom_from_the_semiconductors": 29, "structure_from_the_learned_potential": {"lattice_angstrom": [[0.0, 5.329, 0.0], [-9.23, 0.0, 0.0], [-3.066, -1.745, 42.151]], "species": ["Zr", "Zr", "Pd", "Pd", "Pd", "Si", "Pd", "Zr", "Pd", "Pd", "Pd", "Pd", "Pd", "Si", "Si", "Si", "Si", "Si", "Si", "C", "C", "C", "C", "C", "C", "Si", "Si", "Si", "Si", "Si", "Si", "C", "C", "C", "C", "C", "C", "Si", "Si", "Si", "Si", "Si", "Si", "C", "C", "C", "C", "C", "C", "Si", "Si", "Si", "Si", "Si", "Si", "C", "C", "C", "C", "C", "C", "Si", "Si", "Si", "Si", "Si", "Si", "C", "C", "C", "C", "C", "C", "Si", "Si", "Si", "Si", "Si", "Si", "C", "C", "C", "C", "C", "C", "Si", "Si", "Si", "Si", "Si", "Si", "C", "C", "C", "C", "C", "C", "Si", "Si", "Si", "Si", "Si", "Si", "C", "C", "C", "C", "C", "C", "Si", "Si", "Si", "Si", "Si", "Si", "C", "C", "C", "C", "C", "C", "Si", "Si", "Si", "Si", "Si", "Si", "Pd", "Si", "Pd", "Pd", "Pd", "Pd", "Pd", "Zr", "Pd", "Pd", "Pd", "Zr", "Zr", "Pd", "Pd", "Pd", "Zr", "Pd", "Pd", "Pd", "Pd", "Pd", "Pd", "Zr", "Pd", "Pd", "Pd", "Zr", "Zr", "Pd", "Pd", "Pd", "Zr", "Pd", "Pd", "Pd", "Pd", "Pd", "Pd", "Zr", "Pd", "Pd"], "cartesian_positions_angstrom": [[-5.39, 4.358, -16.578], [-0.763, 4.362, -16.573], [-0.797, 1.657, -16.524], [-5.358, 1.654, -16.523], [-3.076, 3.101, -15.817], [-3.078, 0.673, -15.858], [-7.693, 4.306, -15.096], [-7.69, 1.806, -14.825], [-1.095, 2.823, -13.84], [-5.053, 2.821, -13.839], [-5.778, 0.174, -13.696], [-0.37, 0.177, -13.692], [-3.074, 4.972, -13.687], [-7.686, 0.605, -12.279], [-8.864, 3.645, -12.269], [-6.522, 3.642, -12.273], [-3.076, 3.197, -12.248], [-1.844, 1.112, -12.212], [-4.308, 1.11, -12.214], [-9.22, 3.556, -10.403], [-6.164, 3.555, -10.404], [-7.692, 0.877, -10.392], [-1.552, 0.9, -10.365], [-4.602, 0.9, -10.368], [-3.078, 3.538, -10.38], [-1.539, 4.438, -9.789], [-4.617, 4.438, -9.79], [-9.23, 1.78, -9.777], [-6.155, 1.779, -9.778], [-7.692, 4.437, -9.73], [-3.078, 1.783, -9.695], [-4.619, 4.438, -7.892], [-1.538, 4.439, -7.891], [-9.23, 1.777, -7.886], [-6.156, 1.777, -7.886], [-7.693, 4.44, -7.858], [-3.078, 1.775, -7.835], [-0.005, 0.001, -7.238], [-6.151, 0.001, -7.239], [-7.693, 2.66, -7.236], [-3.079, 5.32, -7.235], [-4.622, 2.667, -7.231], [-1.534, 2.668, -7.231], [-6.153, 5.33, -5.347], [-7.693, 2.663, -5.346], [-3.078, 5.324, -5.344], [-4.62, 2.666, -5.343], [-0.003, 0.001, -5.347], [-1.536, 2.666, -5.343], [-7.693, 4.441, -4.72], [0.0, 1.776, -4.716], [-4.617, 4.441, -4.716], [-6.155, 1.776, -4.716], [-1.538, 4.441, -4.716], [-3.078, 1.775, -4.72], [-7.692, 4.441, -2.831], [0.0, 1.776, -2.831], [-4.615, 4.441, -2.831], [-6.153, 1.776, -2.831], [-1.538, 4.441, -2.831], [-3.077, 1.776, -2.831], [0.0, 3.553, -2.204], [-1.538, 0.888, -2.204], [-6.153, 3.553, -2.204], [-7.692, 0.888, -2.204], [-3.077, 3.553, -2.204], [-4.615, 0.888, -2.204], [0.0, 3.553, -0.317], [-1.538, 0.888, -0.317], [-6.153, 3.553, -0.317], [-7.692, 0.888, -0.317], [-3.077, 3.553, -0.317], [-4.615, 0.888, -0.317], [-6.153, 5.329, 0.314], [-7.692, 2.664, 0.314], [-3.077, 5.329, 0.314], [-4.615, 2.664, 0.314], [0.0, 0.0, 0.314], [-1.538, 2.664, 0.314], [-6.153, 5.329, 2.206], [-7.692, 2.664, 2.206], [-3.077, 5.329, 2.206], [-4.615, 2.664, 2.206], [0.0, 0.0, 2.206], [-1.538, 2.664, 2.206], [0.0, 3.553, 2.831], [-1.538, 0.888, 2.831], [-6.153, 3.553, 2.831], [-7.692, 0.888, 2.831], [-3.077, 3.553, 2.831], [-4.615, 0.888, 2.831], [0.004, 3.556, 4.72], [-1.538, 0.889, 4.72], [-6.153, 3.549, 4.722], [-7.69, 0.888, 4.722], [-3.08, 3.555, 4.72], [-4.617, 0.888, 4.722], [-7.684, 4.442, 5.351], [0.002, 1.779, 5.342], [-4.623, 4.441, 5.351], [-6.154, 1.772, 5.357], [-1.538, 4.439, 5.342], [-3.079, 1.779, 5.342], [-9.226, 1.782, 7.229], [-3.082, 1.783, 7.229], [-1.539, 4.44, 7.23], [-4.631, 4.443, 7.246], [-7.677, 4.443, 7.246], [-6.154, 1.77, 7.257], [-9.218, 5.331, 7.836], [-3.09, 5.332, 7.835], [-1.539, 2.657, 7.852], [-7.687, 2.668, 7.873], [-4.621, 2.669, 7.874], [-6.154, 5.334, 7.923], [-9.213, 5.33, 9.718], [-3.096, 5.331, 9.717], [-1.54, 2.652, 9.768], [-7.687, 2.675, 9.772], [-4.621, 2.674, 9.772], [-6.154, 0.008, 9.886], [-1.54, 4.458, 10.278], [-9.209, 1.764, 10.393], [-3.098, 1.764, 10.395], [-4.589, 4.431, 10.475], [-7.717, 4.432, 10.475], [-6.154, 1.819, 10.49], [-1.533, 5.111, 12.457], [-1.53, 2.761, 12.797], [-8.718, 1.499, 12.736], [-3.577, 1.499, 12.739], [-8.276, 4.194, 12.809], [-4.018, 4.194, 12.808], [-6.147, 2.501, 12.83], [-6.147, 0.079, 13.754], [-1.529, 1.334, 14.779], [-1.528, 4.026, 14.867], [-3.884, 0.055, 15.46], [-8.371, 2.709, 15.439], [-3.91, 2.709, 15.44], [-8.408, 0.055, 15.466], [-6.143, 1.363, 16.342], [-6.145, 4.07, 16.345], [-1.531, 0.048, 17.259], [-1.528, 2.699, 17.237], [-8.435, 4.04, 17.984], [-3.851, 4.04, 17.986], [-8.435, 1.385, 17.994], [-3.854, 1.386, 17.994], [-6.143, 0.052, 18.829], [-6.146, 2.72, 18.863], [-1.529, 1.396, 19.678], [-1.527, 4.02, 19.672], [-3.839, 2.71, 20.525], [-8.447, 0.041, 20.511], [-3.836, 0.041, 20.513], [-8.449, 2.709, 20.528], [-6.142, 4.034, 21.385], [-6.144, 1.421, 21.39], [-1.53, 2.704, 22.183], [-1.529, 0.04, 22.207], [-8.455, 1.377, 23.055], [-3.831, 1.377, 23.057], [-8.468, 4.034, 23.048], [-3.818, 4.036, 23.049], [-6.143, 2.78, 23.9], [-6.144, 0.111, 23.774], [-1.528, 4.0, 24.688], [-1.527, 1.265, 24.671]]}, "structure_relaxed_in_r2scan": {"lattice_angstrom": [[0.0, 5.329, 0.0], [-9.23, 0.0, 0.0], [-3.068, -1.758, 42.151]], "species": ["Zr", "Zr", "Pd", "Pd", "Pd", "Si", "Pd", "Zr", "Pd", "Pd", "Pd", "Pd", "Pd", "Si", "Si", "Si", "Si", "Si", "Si", "C", "C", "C", "C", "C", "C", "Si", "Si", "Si", "Si", "Si", "Si", "C", "C", "C", "C", "C", "C", "Si", "Si", "Si", "Si", "Si", "Si", "C", "C", "C", "C", "C", "C", "Si", "Si", "Si", "Si", "Si", "Si", "C", "C", "C", "C", "C", "C", "Si", "Si", "Si", "Si", "Si", "Si", "C", "C", "C", "C", "C", "C", "Si", "Si", "Si", "Si", "Si", "Si", "C", "C", "C", "C", "C", "C", "Si", "Si", "Si", "Si", "Si", "Si", "C", "C", "C", "C", "C", "C", "Si", "Si", "Si", "Si", "Si", "Si", "C", "C", "C", "C", "C", "C", "Si", "Si", "Si", "Si", "Si", "Si", "C", "C", "C", "C", "C", "C", "Si", "Si", "Si", "Si", "Si", "Si", "Pd", "Si", "Pd", "Pd", "Pd", "Pd", "Pd", "Zr", "Pd", "Pd", "Pd", "Zr", "Zr", "Pd", "Pd", "Pd", "Zr", "Pd", "Pd", "Pd", "Pd", "Pd", "Pd", "Zr", "Pd", "Pd", "Pd", "Zr", "Zr", "Pd", "Pd", "Pd", "Zr", "Pd", "Pd", "Pd", "Pd", "Pd", "Pd", "Zr", "Pd", "Pd"], "cartesian_positions_angstrom": [[-5.407, 4.377, -16.553], [-0.746, 4.377, -16.553], [-0.782, 1.677, -16.561], [-5.372, 1.677, -16.562], [-3.077, 3.1, -15.821], [-3.077, 0.678, -15.892], [-7.692, 4.255, -15.072], [-7.692, 1.742, -14.884], [-1.092, 2.84, -13.818], [-5.061, 2.839, -13.818], [-5.783, 0.187, -13.694], [-0.37, 0.187, -13.694], [-3.077, 4.951, -13.732], [-7.692, 0.528, -12.251], [-8.861, 3.658, -12.26], [-6.523, 3.657, -12.26], [-3.077, 3.206, -12.245], [-1.862, 1.1, -12.216], [-4.292, 1.1, -12.216], [-9.221, 3.555, -10.393], [-6.163, 3.555, -10.393], [-7.692, 0.881, -10.39], [-1.554, 0.902, -10.369], [-4.6, 0.902, -10.369], [-3.077, 3.537, -10.378], [-1.539, 4.44, -9.789], [-4.615, 4.439, -9.79], [-9.23, 1.779, -9.778], [-6.153, 1.779, -9.778], [-7.692, 4.439, -9.722], [-3.077, 1.782, -9.693], [-4.617, 4.44, -7.888], [-1.537, 4.44, -7.887], [-9.229, 1.777, -7.883], [-6.155, 1.776, -7.883], [-7.692, 4.441, -7.852], [-3.077, 1.777, -7.834], [-0.005, 0.003, -7.24], [-6.149, 0.002, -7.239], [-7.692, 2.659, -7.237], [-3.077, 5.321, -7.238], [-4.622, 2.669, -7.234], [-1.532, 2.669, -7.234], [-6.151, 5.331, -5.347], [-7.692, 2.663, -5.345], [-3.077, 5.325, -5.346], [-4.618, 2.666, -5.343], [-0.003, 0.002, -5.347], [-1.535, 2.667, -5.344], [-7.692, 4.442, -4.72], [-0.0, 1.777, -4.716], [-4.616, 4.441, -4.716], [-6.154, 1.777, -4.716], [-1.538, 4.441, -4.716], [-3.077, 1.776, -4.72], [-7.692, 4.441, -2.831], [0.0, 1.776, -2.831], [-4.615, 4.441, -2.831], [-6.153, 1.776, -2.831], [-1.538, 4.441, -2.831], [-3.077, 1.776, -2.831], [0.0, 3.553, -2.204], [-1.538, 0.888, -2.204], [-6.153, 3.553, -2.204], [-7.692, 0.888, -2.204], [-3.077, 3.553, -2.204], [-4.615, 0.888, -2.204], [0.0, 3.553, -0.317], [-1.538, 0.888, -0.317], [-6.153, 3.553, -0.317], [-7.692, 0.888, -0.317], [-3.077, 3.553, -0.317], [-4.615, 0.888, -0.317], [-6.153, 5.329, 0.314], [-7.692, 2.664, 0.314], [-3.077, 5.329, 0.314], [-4.615, 2.664, 0.314], [0.0, 0.0, 0.314], [-1.538, 2.664, 0.314], [-6.153, 5.329, 2.206], [-7.692, 2.664, 2.206], [-3.077, 5.329, 2.206], [-4.615, 2.664, 2.206], [0.0, 0.0, 2.206], [-1.538, 2.664, 2.206], [0.0, 3.553, 2.831], [-1.538, 0.888, 2.831], [-6.153, 3.553, 2.831], [-7.692, 0.888, 2.831], [-3.077, 3.553, 2.831], [-4.615, 0.888, 2.831], [0.004, 3.553, 4.717], [-1.538, 0.889, 4.718], [-6.153, 3.545, 4.718], [-7.689, 0.885, 4.72], [-3.08, 3.554, 4.717], [-4.616, 0.885, 4.72], [-7.682, 4.438, 5.35], [0.003, 1.778, 5.343], [-4.624, 4.438, 5.35], [-6.153, 1.769, 5.358], [-1.538, 4.438, 5.341], [-3.079, 1.778, 5.343], [-9.224, 1.778, 7.228], [-3.081, 1.779, 7.228], [-1.538, 4.433, 7.225], [-4.63, 4.436, 7.24], [-7.676, 4.436, 7.24], [-6.153, 1.766, 7.255], [-9.216, 5.325, 7.833], [-3.09, 5.326, 7.834], [-1.537, 2.65, 7.86], [-7.686, 2.664, 7.879], [-4.62, 2.664, 7.879], [-6.153, 5.327, 7.924], [-9.208, 5.32, 9.706], [-3.097, 5.32, 9.706], [-1.537, 2.642, 9.773], [-7.685, 2.664, 9.776], [-4.62, 2.664, 9.776], [-6.152, -0.002, 9.879], [-1.538, 4.452, 10.271], [-9.204, 1.748, 10.401], [-3.1, 1.748, 10.401], [-4.588, 4.423, 10.486], [-7.716, 4.424, 10.485], [-6.153, 1.801, 10.484], [-1.533, 5.134, 12.443], [-1.534, 2.762, 12.734], [-8.723, 1.505, 12.764], [-3.574, 1.504, 12.766], [-8.305, 4.212, 12.84], [-3.991, 4.211, 12.839], [-6.148, 2.542, 12.802], [-6.147, 0.118, 13.746], [-1.531, 1.35, 14.73], [-1.53, 4.056, 14.819], [-3.879, 0.082, 15.47], [-8.363, 2.735, 15.409], [-3.928, 2.735, 15.409], [-8.413, 0.082, 15.471], [-6.145, 1.377, 16.36], [-6.146, 4.088, 16.346], [-1.53, 0.06, 17.185], [-1.53, 2.709, 17.204], [-8.442, 4.052, 17.985], [-3.848, 4.052, 17.985], [-8.441, 1.396, 17.996], [-3.849, 1.396, 17.996], [-6.145, 0.065, 18.844], [-6.145, 2.73, 18.829], [-1.53, 1.403, 19.64], [-1.53, 4.024, 19.634], [-3.84, 2.718, 20.508], [-8.456, 0.051, 20.506], [-3.833, 0.051, 20.506], [-8.45, 2.718, 20.508], [-6.145, 4.04, 21.376], [-6.145, 1.437, 21.39], [-1.53, 2.701, 22.153], [-1.53, 0.036, 22.188], [-8.456, 1.381, 23.04], [-3.832, 1.381, 23.04], [-8.479, 4.034, 23.026], [-3.81, 4.034, 23.026], [-6.144, 2.778, 23.896], [-6.144, 0.099, 23.742], [-1.529, 3.991, 24.674], [-1.529, 1.265, 24.64]]}}, {"contact_face": "(0001)", "contact_strains_percent": [-5.6, -5.6], "area_angstrom2": 24.6, "formula": "C24Pd21Si27Zr6", "electron_barrier_eV": 0.89, "hole_barrier_eV": 2.02, "interface_energy_J_per_m2": 1.28, "rough_electron_barrier_at_the_opposite_face_eV": 1.18, "k_mesh": [6, 6, 1], "largest_force_eV_per_angstrom": 0.061, "relaxation_settled": true, "thickest_mixed_layer_angstrom": 0.0, "contact_atoms": 27, "contact_atoms_over_3.6_angstrom_from_the_semiconductors": 20, "structure_from_the_learned_potential": {"lattice_angstrom": [[0.0, 5.329, 0.0], [-4.615, -2.664, 0.0], [0.012, 0.012, 38.6]], "species": ["Zr", "Pd", "Pd", "Pd", "Pd", "Pd", "Pd", "Si", "Si", "Si", "C", "C", "C", "Si", "Si", "Si", "C", "C", "C", "Si", "Si", "Si", "C", "C", "C", "Si", "Si", "Si", "C", "C", "C", "Si", "Si", "Si", "C", "C", "C", "Si", "Si", "Si", "C", "C", "C", "Si", "Si", "Si", "C", "C", "C", "Si", "Si", "Si", "C", "C", "C", "Si", "Si", "Si", "Zr", "Pd", "Pd", "Pd", "Pd", "Pd", "Pd", "Zr", "Zr", "Pd", "Pd", "Pd", "Pd", "Pd", "Pd", "Zr", "Zr", "Pd", "Pd", "Pd"], "cartesian_positions_angstrom": [[-4.622, 2.653, -13.797], [-2.375, 1.37, -13.658], [-4.636, -0.087, -13.653], [-2.244, 4.013, -13.659], [-1.537, 0.528, -11.232], [-4.306, 1.057, -11.227], [-3.384, -1.606, -11.226], [-1.525, 4.1, -9.735], [-2.79, 1.95, -9.734], [-0.299, 1.927, -9.733], [-1.536, 4.431, -7.87], [-3.07, 1.783, -7.869], [-0.011, 1.777, -7.868], [-3.077, -0.001, -7.26], [-4.616, -2.666, -7.252], [-1.539, 2.664, -7.2], [-3.078, -0.0, -5.361], [-0.001, -0.001, -5.357], [-1.54, 2.664, -5.326], [0.003, 1.774, -4.715], [-1.539, 4.444, -4.715], [-3.08, 1.774, -4.715], [0.0, 1.776, -2.831], [-1.538, 4.441, -2.831], [-3.077, 1.776, -2.831], [-1.538, 0.888, -2.204], [-3.077, -1.776, -2.204], [0.0, 3.553, -2.204], [-1.538, 0.888, -0.317], [-3.077, -1.776, -0.317], [0.0, 3.553, -0.317], [-3.077, 0.0, 0.314], [0.0, 0.0, 0.314], [-1.538, 2.664, 0.314], [-3.077, 0.0, 2.206], [0.0, 0.0, 2.206], [-1.538, 2.664, 2.206], [-1.538, 0.888, 2.831], [-3.077, -1.776, 2.831], [0.0, 3.553, 2.831], [-1.536, 0.891, 4.723], [-3.077, -1.779, 4.723], [-0.002, 3.555, 4.723], [0.007, 1.781, 5.345], [-1.545, 4.445, 5.346], [-3.076, 1.769, 5.346], [-4.604, -0.88, 7.241], [-3.076, 1.764, 7.242], [-1.55, -0.88, 7.241], [-4.615, 2.666, 7.836], [-1.538, 2.666, 7.836], [-3.077, 0.001, 7.909], [-4.616, 2.667, 9.706], [-1.538, 2.667, 9.709], [-3.078, 0.002, 9.906], [-1.466, 4.406, 10.418], [-3.082, 1.86, 10.418], [-0.068, 1.733, 10.419], [-3.076, -0.003, 12.791], [-0.811, 4.0, 12.732], [-0.745, 1.367, 12.733], [-3.059, 2.625, 12.734], [-2.295, 1.326, 15.155], [-2.317, 3.989, 15.158], [-4.615, 0.012, 15.157], [-4.614, 2.661, 15.256], [-1.536, 2.663, 17.676], [-3.833, 1.318, 17.604], [-1.556, -0.002, 17.604], [-3.837, -1.314, 17.605], [-2.308, 4.0, 20.051], [-4.607, 0.002, 20.053], [-2.306, 1.328, 20.054], [-4.613, 2.664, 20.035], [-3.075, -0.002, 22.632], [-0.773, 3.979, 22.454], [-3.056, 2.669, 22.454], [-0.78, 1.348, 22.456]]}, "structure_relaxed_in_r2scan": {"lattice_angstrom": [[0.0, 5.329, 0.0], [-4.615, -2.664, 0.0], [0.005, 0.013, 38.55]], "species": ["Zr", "Pd", "Pd", "Pd", "Pd", "Pd", "Pd", "Si", "Si", "Si", "C", "C", "C", "Si", "Si", "Si", "C", "C", "C", "Si", "Si", "Si", "C", "C", "C", "Si", "Si", "Si", "C", "C", "C", "Si", "Si", "Si", "C", "C", "C", "Si", "Si", "Si", "C", "C", "C", "Si", "Si", "Si", "C", "C", "C", "Si", "Si", "Si", "C", "C", "C", "Si", "Si", "Si", "Zr", "Pd", "Pd", "Pd", "Pd", "Pd", "Pd", "Zr", "Zr", "Pd", "Pd", "Pd", "Pd", "Pd", "Pd", "Zr", "Zr", "Pd", "Pd", "Pd"], "cartesian_positions_angstrom": [[-4.612, 2.649, -13.842], [-2.362, 1.371, -13.625], [-4.632, -0.092, -13.616], [-2.228, 4.003, -13.611], [-1.546, 0.507, -11.226], [-4.289, 1.078, -11.226], [-3.412, -1.583, -11.22], [-1.52, 4.083, -9.73], [-2.781, 1.971, -9.729], [-0.324, 1.94, -9.727], [-1.537, 4.429, -7.868], [-3.069, 1.787, -7.867], [-0.016, 1.78, -7.867], [-3.079, 0.001, -7.27], [-4.617, -2.664, -7.261], [-1.54, 2.666, -7.192], [-3.077, 0.0, -5.361], [-0.001, -0.0, -5.355], [-1.538, 2.665, -5.319], [0.004, 1.774, -4.72], [-1.54, 4.446, -4.72], [-3.081, 1.774, -4.72], [0.0, 1.776, -2.831], [-1.538, 4.441, -2.831], [-3.077, 1.776, -2.831], [-1.538, 0.888, -2.204], [-3.077, -1.776, -2.204], [0.0, 3.553, -2.204], [-1.538, 0.888, -0.317], [-3.077, -1.776, -0.317], [0.0, 3.553, -0.317], [-3.077, 0.0, 0.314], [0.0, 0.0, 0.314], [-1.538, 2.664, 0.314], [-3.077, 0.0, 2.206], [0.0, 0.0, 2.206], [-1.538, 2.664, 2.206], [-1.538, 0.888, 2.831], [-3.077, -1.776, 2.831], [0.0, 3.553, 2.831], [-1.535, 0.892, 4.722], [-3.076, -1.78, 4.723], [-0.004, 3.555, 4.723], [0.008, 1.781, 5.349], [-1.546, 4.447, 5.348], [-3.077, 1.768, 5.349], [-4.603, -0.881, 7.242], [-3.077, 1.765, 7.243], [-1.55, -0.881, 7.242], [-4.616, 2.666, 7.844], [-1.538, 2.666, 7.844], [-3.077, 0.001, 7.922], [-4.615, 2.666, 9.704], [-1.538, 2.668, 9.705], [-3.078, 0.002, 9.929], [-1.456, 4.401, 10.43], [-3.08, 1.871, 10.426], [-0.078, 1.728, 10.426], [-3.079, -0.002, 12.677], [-0.808, 3.995, 12.752], [-0.748, 1.363, 12.746], [-3.053, 2.628, 12.746], [-2.299, 1.322, 15.119], [-2.32, 3.99, 15.118], [-4.616, 0.007, 15.119], [-4.614, 2.66, 15.221], [-1.538, 2.664, 17.619], [-3.832, 1.31, 17.559], [-1.562, -0.003, 17.558], [-3.835, -1.314, 17.559], [-2.308, 4.002, 20.005], [-4.604, -0.002, 20.006], [-2.307, 1.321, 20.004], [-4.611, 2.662, 19.984], [-3.073, -0.007, 22.642], [-0.775, 3.973, 22.383], [-3.049, 2.662, 22.38], [-0.778, 1.348, 22.381]]}}], "notes_on_the_results": {"notes": ["in 1 of its 2 cells the two crystals have mixed, so the interface isn't abrupt: the barrier there is that of the mixed layer found, and not of the contact's own crystal and face, and the interface energy includes the heat of that reaction, as far as this thin cell and short search let it go", "the search could add or remove atoms at the chemical potentials given, as if from a reservoir, and the interface energy includes what that gained; had the two crystals been their only source, with pure elements left over, the same cells would give 2.43 J/m², or less if those elements reacted in turn"]}, "run_times": ["structure search with the learned potential PET-MAD, 2 runs (78 to 169 atoms): 602 to 846 s each on 16 vCPUs (AMD EPYC).", "r²SCAN relaxation in our DFT code, 2 runs (78 to 169 atoms): 164 to 319 s each on 16 vCPUs (Intel Xeon).", "r²SCAN single point in our DFT code (169 atoms): 1,750 s on 16 vCPUs (Intel Xeon).", "r²SCAN single point in our DFT code (78 atoms): 92 s on 16 vCPUs (Intel Xeon)."]}